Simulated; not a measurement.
{"formula": "MnThI6", "space_group": "P-31m", "property": "effective masses", "method": {"name": "r²SCAN+U+rVV10 without spin–orbit coupling or phonons, as the bare bands' conductivity masses, averaged over each edge's carriers at 300 K", "program": "The DFT code and BoltzTraP2 26.3.1"}, "notes": ["A carrier's mass is the harmonic mean over directions.", "The distance to the next band is the least at one k-point, among the states within 0.1 eV of the edge.", "The masses are averaged over magnetic domains.", "The moments are held in their order, which a real crystal may have lost at 300 K. Another order, even of nearly the same energy, can halve or double a heavy mass.", "These masses can depend strongly on the U, and with the same U two codes differed by a quarter in one of our tests. Real carriers in such a crystal may hop as small polarons, which are left out.", "In reality an actinide's 5f bands are much changed by spin–orbit coupling and by correlation, which are left out, so the figures for any edge that is made of them are only a rough guide.", "The remaining notes are on the crystal's structure and ground state.", "In our tests on five chlorides and bromides, the gap in r²SCAN with a U was up to 1.5 eV too narrow.", "r²SCAN+U+rVV10 can choose the wrong magnetic order, or give one to a crystal that really has none."], "caution": "Some of these results are doubtful; see the notes after them.", "structure": {"cell": {"a": 7.32, "c": 7.281}, "sites": [["Mn", "1a", 0, 0, 0], ["Th", "1b", 0, 0, 0.5], ["I", "6k", 0.3262, 0, 0.2352]], "relaxed_in": "r²SCAN+U+rVV10 (U = 1.7 eV on Mn)", "starting_structure": "a calculated one from the Alexandria database"}, "values": {"electron_mass_mₑ": 3.7, "electron_masses_by_direction_mₑ": {"in the ab plane": 6.4, "along c": 2.0}, "electron_density_of_states_mass_mₑ": 4.4, "effective_density_of_conduction_states_at_300_K_per_cm3": 2.3e+20, "distance_to_the_next_conduction_band_of_its_spin_eV": 0.53, "hole_mass_mₑ": 1.6, "hole_masses_by_direction_mₑ": {"in the ab plane": 1.5, "along c": 1.9}, "hole_density_of_states_mass_mₑ": 2.3, "effective_density_of_valence_states_at_300_K_per_cm3": 8.5e+19, "distance_to_the_next_valence_band_of_its_spin_eV": 0.02}, "ground_state": {"method": "r²SCAN+U+rVV10", "program": "dft", "energy_above_hull_meV_per_atom": 42, "magnetic_order": "antiferromagnetic"}, "notes_on_the_results": {"notes": ["The magnetic cell is twice as large as the crystal's primitive cell. That folds the bands, so the next band can be the same one, brought from another wavevector.", "The remaining notes are on the crystal's structure and ground state.", "The spins lie 7.3 Å or more apart and hardly couple, so they would be paramagnetic at all but the lowest temperatures."], "on_the_method": {"known_error": "We have no test on magnets or on bands as narrow as its electrons', whose masses depend strongly on the functional and the U, and whose real carriers often hop as small polarons."}}, "run_times": {"this_property": ["r²SCAN+U+rVV10 single point with band energies, 6 runs (16 atoms, 96 k-points, spin-polarised): from 23 s (bands at 1 k-point) to 4.7 min (bands at 261 k-points) on 16 vCPUs, summing to 13 min.", "BoltzTraP2, band interpolation and Boltzmann transport (16 atoms, 16 bands, 466 irreducible k-points): 5 s on 4 vCPUs (AMD EPYC).", "Together these used 3.6 vCPU-hours."]}}